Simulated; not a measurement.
{"formula": "RbAuPuTe3", "space_group": "Cmcm", "property": "orbital make-up of the electronic states", "method": {"name": "r²SCAN+rVV10, with Löwdin's projections of the states", "program": "our DFT code", "known_error": "In our tests on 61 crystals, our DFT code and VASP agreed within 0.05 eV on a centre and 1 point on a share nine times in ten, but another choice of orbitals often changes a share by 10 to 60% of itself, and typically moves a centre by 0.1 eV, or by 0.3 for an early metal's d and 0.7 for a metal's p."}, "notes": ["Our DFT code projects the states on free atoms' orbitals, made orthogonal by Löwdin's method, and our own script averages over energy, so counts and shares are approximate.", "A shell's centre is the mean energy of the middle 80% of its filled states, over all its element's atoms, and its marks are the means around their 10% and 90% points. Its count includes its share of the bonds, so a formally empty shell has one too.", "Energies are from the Fermi level, and states are counted down to −12 eV, or −17 for Rb 4p, Pu 6d, Te 5s and Te 5p. A shell may have gaps between its marks, so its centre is a mean and needn't be a level. Weight in a distant band can pull a mark far out, and the centre too.", "In reality the 5f states of Pu are much changed by spin–orbit coupling and by correlation, which are left out, so their figures are only a rough guide.", "Densities of states are of both spins, and are converged to about 5%, except beside narrow peaks and in dips. Those at the Fermi level are averaged over about 0.1 eV, so beside a steep edge they take in its tail.", "The empty d shell of Rb isn't projected on, though those of Ca, Sr and Ba are. So the other atoms' figures take in part of that weight, and can read up to about a fifth higher than they would beside one of those three.", "The rest of the states lies in shells that aren't named, such as most elements' outer s, or in no orbital, as between the atoms. Most metals' empty p shells aren't projected on, so their neighbours' counts and shares take in part of that weight.", "The d shell of Pu is wide enough to take in part of the neighbours' states, so its weight in the filled states and at the Fermi level can be too high.", "These states are calculated without spin–orbit coupling, which would split Au 5d, Rb 4p and Te 5p.", "The remaining notes are on the crystal's structure and ground state.", "A partly filled 5f shell has several states in r²SCAN, and a calculation can end in one that is up to 0.1 eV per atom above the lowest, with another gap and another ranking of the magnetic orders. In our tests, r²SCAN's volumes for metals with moments on plutonium ran from 6% too small to 10% too large.", "The ground state's moments on plutonium are the spins alone, without the orbital moments that spin–orbit coupling brings. The real moments on plutonium, and their order, may be quite different, and in many such metals they vanish.", "DFT can miss strong correlation in the 5f bands of plutonium, so the real states at the Fermi level may be quite different.", "r²SCAN+rVV10 can give a metal moments that are too large, or that the real one lacks, and can choose the wrong order."], "caution": "Some of these results are doubtful; see the notes after them.", "structure": {"cell": {"a": 4.401, "b": 16.029, "c": 11.267}, "sites": [["Rb", "4c", 0, 0.2461, 0.25], ["Au", "4c", 0, 0.537, 0.25], ["Pu", "4a", 0, 0, 0], ["Te", "4c", 0, 0.928, 0.25], ["Te", "8f", 0, 0.3697, 0.5475]], "relaxed_in": "r²SCAN+rVV10", "starting_structure": "a calculated one from the Alexandria database"}, "values": {"filled_shells": {"Rb 4p": {"electrons_per_atom": 6.0, "centre_eV": -11.42, "lower_mark_eV": -11.7, "upper_mark_eV": -10.9}, "Au 5d": {"electrons_per_atom": 9.7, "centre_eV": -4.18, "lower_mark_eV": -4.9, "upper_mark_eV": -1.9}, "Pu 6d": {"electrons_per_atom": 2.5, "centre_eV": null, "lower_mark_eV": null, "upper_mark_eV": -1.2}, "Pu 5f": {"electrons_per_atom": 5.2, "centre_eV": -1.5, "lower_mark_eV": -2.3, "upper_mark_eV": -0.6}, "Te 5s": {"electrons_per_atom": 1.7, "centre_eV": -10.85, "lower_mark_eV": -11.7, "upper_mark_eV": -8.1}, "Te 5p": {"electrons_per_atom": 4.4, "centre_eV": -2.26, "lower_mark_eV": -4.6, "upper_mark_eV": -0.7}}, "states_at_the_fermi_level_per_eV_per_atom": 0.27, "mean_states_per_eV_per_atom_in_ranges_from_the_fermi_level": {"−1.5 to 0 eV": 0.85, "−0.3 to 0 eV": 0.2, "0 to 0.3 eV": 0.9, "0 to 1.5 eV": 0.33}, "shares_at_the_fermi_level_percent": {"Pu 5f": 83, "Te 5p": 12, "Au 5d": 2, "Pu 6d": 1, "the rest": 1}, "states_at_the_fermi_level_per_eV_per_atom_of_its_element": {"Au 5d": 0.037, "Pu 6d": 0.023, "Pu 5f": 1.37, "Te 5s": 0.001, "Te 5p": 0.064}}, "ground_state": {"method": "r²SCAN+rVV10", "program": "our DFT code", "energy_above_hull_meV_per_atom": 1, "magnetic_order": "antiferromagnetic", "kind_of_order_is_decided_in_this_method": false}, "notes_on_the_results": {"notes": ["Part of Pu 6d lies far down, among the s bands, which pull its lower mark down to −10.9 eV, and can pull its centre too, which comes out at −3.76 eV, so neither is given as a value.", "Averaged over about 0.1 eV, the curve that gives the ranges' means has 0.539 at its own Fermi level, so the figures at the Fermi level depend much on how the states are smeared and sampled.", "Within 1.5 eV of the Fermi level the density of states, per eV and atom and averaged over about 0.1 eV, is highest (1.48) at the lower end of that range. Unaveraged, it is under 0.002, as in a gap or a very light band, from about +1.15 to +1.55 eV.", "The remaining notes are on the crystal's structure and ground state.", "The magnetic order is undecided, since the lowest states are too close to rank with confidence.", "Spin–orbit coupling takes the ground state's density of states at the Fermi level from 0.27 to 0.14 per eV per atom."]}, "run_times": {"this_property": ["Our DFT code, r²SCAN+rVV10 single point with density of states (24 atoms, 96 k-points, 360-point k-mesh for the density of states, spin-polarised): 21 min on 16 vCPUs (Intel Xeon)."]}}